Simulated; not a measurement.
{"formula": "La2Ga6Sn", "space_group": "P-3m1", "property": "Bader charges", "method": {"name": "r²SCAN, with Bader's analysis of the density", "program": "our DFT code", "known_error": "In our tests on over 100 crystals, our DFT code's and VASP's mean charges of an element differed by 0.01 e in the median, and by about 0.3 e at most, in perchlorates, where our DFT code's match a calculation with all the electrons."}, "notes": ["A Bader charge is not an oxidation state: in a salt it's usually smaller, and in an alloy it also counts how the atoms share the space.", "Our own script averages the atoms' charges, and gives any maximum of the density on a bond between two like atoms of a non-metal or metalloid to those atoms.", "Electrons between the atoms, as in an electride, count as an atom's unless the density has a maximum there.", "The values leave out spin–orbit coupling.", "The remaining notes are on the crystal's structure and ground state.", "r²SCAN puts grey tin, the reference for Sn, about 0.1 eV per atom too far below white tin, the metal (against the real difference in Mehl et al., arXiv:2010.07168). So a metal's formation energy can be about 0.1 eV too high for each Sn atom, as our fit to measured intermetallics also finds, with a wide scatter. That changes its energy above the hull only where elemental Sn is a competing phase."], "structure": {"cell": {"a": 6.21, "c": 5.819}, "sites": [["La", "2d", "1/3", "2/3", 0.1445], ["Ga", "6i", 0.1859, 0.8141, 0.6507], ["Sn", "1a", 0, 0, 0]], "relaxed_in": "r²SCAN", "starting_structure": "a calculated one from the Alexandria database"}, "values": {"mean_charges_e": {"La": 1.35, "Ga": -0.41, "Sn": -0.23}, "mean_basin_volumes_Å3": {"La": 23.4, "Ga": 20.3, "Sn": 25.6}}, "ground_state": {"method": "r²SCAN", "program": "our DFT code", "energy_above_hull_meV_per_atom": 80, "magnetic_order": "none"}, "run_times": {"this_property": ["Our DFT code, r²SCAN single point with Bader charges (9 atoms, 576 k-points): 32 s on 4 vCPUs (AMD EPYC)."]}}